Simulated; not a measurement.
{"formula": "CH4N3Rb", "space_group": "Pnma", "property": "lattice thermal conductivity", "of": {"temperature_K": 600}, "method": {"name": "the phonons' Boltzmann equation with three-phonon, four-phonon and isotope scattering, and wave-like tunnelling between branches, on forces from r²SCAN+rVV10", "program": "The DFT code, phono3py 4.13 and FourPhonon 1.3, with our own scripts for the force constants", "known_error": "In our tests near 300 K, some in PBEsol, crystals that were too anharmonic for this method or had imaginary modes came out at 0.3 to 4 times the measured value."}, "notes": ["An element's sites are numbered in the order in which the structure lists them.", "Wavevectors q are in the reciprocal axes of the conventional cell.", "The remaining notes are on the crystal's structure and ground state.", "The gap in r²SCAN+rVV10 is typically 20 to 30% too narrow, by our tests."], "caution": "Some of these results are doubtful; see the notes after them.", "structure": {"cell": {"a": 6.871, "b": 6.976, "c": 7.408}, "sites": [["Rb", "4c", 0.0261, 0.25, 0.074], ["C", "4c", 0.1424, 0.25, 0.6275], ["N", "4c", 0.0198, 0.25, 0.48], ["N", "8d", 0.1969, 0.0765, 0.6861], ["H", "8d", 0.0476, 0.6262, 0.56], ["H", "8d", 0.2031, 0.593, 0.2866]], "relaxed_in": "r²SCAN+rVV10", "starting_structure": "a measured one from the Crystallography Open Database"}, "values": {"conductivity_W_per_m_K": null}, "ground_state": {"method": "r²SCAN+rVV10", "program": "dft", "energy_above_hull_meV_per_atom": 0, "magnetic_order": "none"}, "notes_on_the_results": {"notes": ["The conductivity isn't settled, since at 600 K the calculated widths of its phonons are on average 42.1% of their frequencies, counting none as over 100%, and we trust this perturbation theory only up to 8%. Without four-phonon scattering, whose calculated rates are unsure once they are so high, the mean width would be 8.3%. The fitted force constants give no imaginary phonon.", "The solution itself came to 1.75 W/(m K), as a mean over directions. That and the figures below may be far off, and count as no values. In our tests, crystals that were too anharmonic mostly came out at 0.4 to 0.9 times their measured conductivities, but CuI at 4 times. The force constants were fitted to the forces in 40 randomly displaced supercells, with Born charges found by perturbation theory with r²SCAN.", "By direction, the solution came to 1.62 W/(m K) along a, 1.91 along b and 1.73 along c.", "The heat capacity is 2.76 MJ/(m³ K). In displacements as large as classical thermal motion's, the cubic forces are 21% of the harmonic ones. The strongest bonds set that figure, which says little of a loosely held atom. Over all the modes, most of which carry little heat, the phonons' widths are on average 42.1% of their frequencies, and would be 8.3% without four-phonon scattering. Four-phonon collisions make 42% of the scattering of those that carry the heat.", "Half of the heat is carried by phonons below 41 cm⁻¹, and nine tenths below 220, in a spectrum that reaches 3462 and whose widest gap runs from 1740 to 3216. Half is carried by free paths of over 2.5 nm, in modes that hold 0.63% of the heat capacity. Half is carried by phonons that are faster than 2.0 km/s, and half by those that live longer than 1.3 ps. These medians follow whichever modes still carry the heat, so more scattering can raise them.", "By frequency, in steps of 100 cm⁻¹ from zero, the shares of the heat are 83, 4, 6, 0, 0, 0, 1 and 0%, with 5% above 800. By branch, counted from the lowest at each wavevector, the first 6 carry 22, 24, 25, 1, 3 and 2%, and the other 102 together 23%.", "These are the 8 modes with the largest shares of the heat on this mesh of 125 wavevectors, each with its number of equivalent wavevectors, its frequency, speed and lifetime, and their joint share: branch 3 at q = (1/5, 0, 0), ×2, 37 cm⁻¹, 3.6 km/s, 3.0 ps, 7.3%; branch 3 at q = (0, 0, 1/5), ×2, 37 cm⁻¹, 3.8 km/s, 2.5 ps, 6.1%; branch 2 at q = (0, 1/5, 1/5), ×4, 34 cm⁻¹, 2.5 km/s, 2.0 ps, 3.6%; branch 1 at q = (1/5, 0, 0), ×2, 20 cm⁻¹, 2.0 km/s, 4.7 ps, 3.5%; branch 2 at q = (1/5, 1/5, 1/5), ×8, 41 cm⁻¹, 2.1 km/s, 1.4 ps, 3.4%; branch 3 at q = (0, 1/5, 0), ×2, 42 cm⁻¹, 3.2 km/s, 1.7 ps, 3.3%; branch 3 at q = (0, 1/5, 1/5), ×4, 47 cm⁻¹, 2.7 km/s, 1.3 ps, 2.9%; branch 2 at q = (1/5, 1/5, 0), ×4, 33 cm⁻¹, 2.1 km/s, 2.0 ps, 2.8%. The modes nearest Γ also stand for the longer waves that the mesh misses, so their shares, and those of the lowest frequencies, depend on the mesh. The four-phonon rates are sampled at random, so the lifetime and share of a mode that is scattered mostly that way can be far off.", "It would be 12% higher without four-phonon scattering, the same with one isotope of each element, and the same by relaxation times, which treat every collision as resisting the flow. Tunnelling between modes gives 89% of it, or 1.6 W/(m K), which is left out of the shares of the heat above. Our own correction for the longest sound waves, which phono3py's mesh samples poorly, gives 2% of the conductivity. In grains of 100 nm, whose walls scatter every phonon, it is 1.74 W/(m K), or 99% as much. That includes 1.6 W/(m K) of tunnelling, which was calculated again with the walls' scattering added to the modes' widths. Of the heat in those grains, tunnelling aside, half is carried below 42 cm⁻¹ and nine tenths below 221, and the lowest three branches carry 70%. With tunnelling, the conductivity within such a grain is 1.60 W/(m K) along a, 1.91 along b and 1.72 along c. Tunnelling isn't calculated again for the mean values without four-phonon scattering and with one isotope of each element, but is held at 1.6 W/(m K).", "By the fitted force constants, the lowest optical mode at Γ is 46 cm⁻¹, moving the atoms mostly along b, with 81% of its kinetic energy on Rb and 13% on N; and the lowest mode of the waves that double the cell, at q = (0, 0, 1/2), is 32 cm⁻¹, moving the atoms mostly along b, with 71% of its kinetic energy on Rb and 21% on N (14% on N2). Under 40 cm⁻¹ the fit can be off by tens of cm⁻¹, and can hide a weak instability. A mode can be low because its atoms are heavy, so these shares needn't show which atom is held most loosely.", "At 600 K its phonons are strongly damped. Heat then also shifts their frequencies, which is left out, and can change the value by a third or more. The widths and the four-phonon share may be too high, and the conductivity too low, since the crystal has stiff bonds, with phonons up to 3462 cm⁻¹, and where such bonds swing, as in a molecular ion, this method can overstate four-phonon scattering. Hydrogen's zero-point motion is large, and its effect on the force constants is left out. In our test, r²SCAN gave LiH 1.5 times its measured conductivity, and NaH 3 times a pressed pellet's.", "A separate calculation of its harmonic spectrum, by frozen waves, found no imaginary mode at its own wavevectors."]}, "run_times": {"this_property": ["Drawing of randomly displaced supercells: 4 s on 4 vCPUs (Intel Xeon).", "r²SCAN+rVV10 single point, 44 runs: from 5 s (108 atoms, 4 k-points) to 24 s (180 atoms, 2×2×2 k-mesh) on 16 vCPUs (AMD EPYC), summing to 9.0 min.", "r²SCAN DFPT permittivity and Born charges with their ground state (36 atoms, 36 k-points, further k-points of its own for the field's response): 14 s on 16 vCPUs (AMD EPYC).", "phono3py and FourPhonon, phonon Boltzmann transport with three-phonon scattering and randomly sampled four-phonon processes, after a fit of force constants to given forces (36 atoms, 125 three-phonon q-points): 4.1 min on 16 vCPUs (AMD EPYC).", "Together these used 3.6 vCPU-hours."]}}